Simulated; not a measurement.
{"formula": "CsRe3O6F10", "space_group": "P-1", "property": "effective masses", "method": {"name": "r²SCAN without spin–orbit coupling or phonons, as the bare bands' conductivity masses, averaged over each edge's carriers at 300 K", "program": "The DFT code and BoltzTraP2 26.3.1"}, "notes": ["A carrier's mass is the harmonic mean over directions.", "The distance to the next band is the least at one k-point, among the states within 0.1 eV of the edge.", "A density-of-states mass gives the effective density of states at 300 K, and can lie under the conductivity mass where a band isn't parabolic.", "Spin–orbit coupling on its heavy atoms can change the masses markedly.", "Values are capped at 50 mₑ. A heavier mass is only rough, and the interpolation's noise can make it far too light.", "Coordinates of k are in the reciprocal axes of the conventional cell.", "The remaining notes are on the crystal's structure and ground state.", "The gap of a halide in r²SCAN is typically 25 to 35% too narrow, by our tests.", "With spin–orbit coupling a gap in r²SCAN is usually too narrow, so it needn't be nearer the real one than the gap without."], "caution": "Some of these results are doubtful; see the notes after them.", "values": {"electron_mass_mₑ": 32, "electron_masses_by_direction_mₑ": {"along [10−1]": 12, "at 19° from [111]": "over 50", "at 20° from [1−10]": "over 50"}, "electron_density_of_states_mass_mₑ": 16, "effective_density_of_conduction_states_at_300_K_per_cm3": 1.7e+21, "conduction_bottom_at": "zone-boundary point k = (0.5, 0, 0)", "distance_to_the_next_conduction_band_eV": 0.03, "hole_mass_mₑ": "over 50", "hole_masses_by_direction_mₑ": {"at 9° from c": 33, "at 9° from the normal to the ac plane": "over 50", "normal to the bc plane": "over 50"}, "hole_density_of_states_mass_mₑ": 18, "effective_density_of_valence_states_at_300_K_per_cm3": 1.9e+21, "valence_top_at": "zone-boundary point k = (0, 0.5, −0.5)", "distance_to_the_next_valence_band_eV": 0.05}, "structure": {"cell": {"a": 7.232, "b": 9.897, "c": 10.389, "alpha": 114.91, "beta": 90.87, "gamma": 93.16}, "sites": [["Cs", "2i", 0.1884, 0.2106, 0.1201], ["Re", "2i", 0.2389, 0.4777, 0.6703], ["Re", "2i", 0.2605, 0.7216, 0.1175], ["Re", "2i", 0.2821, 0.8699, 0.6384], ["O", "2i", 0.2256, 0.4113, 0.4924], ["O", "2i", 0.2665, 0.8322, 0.2919], ["O", "2i", 0.2955, 0.3294, 0.697], ["O", "2i", 0.3132, 0.5544, 0.1108], ["O", "2i", 0.3549, 0.0186, 0.6111], ["O", "2i", 0.3843, 0.7276, 0.5108], ["F", "2i", 0.006, 0.6736, 0.0907], ["F", "2i", 0.0131, 0.5347, 0.3023], ["F", "2i", 0.0517, 0.8301, 0.5448], ["F", "2i", 0.1357, 0.9668, 0.8023], ["F", "2i", 0.1693, 0.6865, 0.6914], ["F", "2i", 0.1957, 0.8701, 0.0525], ["F", "2i", 0.2389, 0.6017, 0.8871], ["F", "2i", 0.4581, 0.8912, 0.7804], ["F", "2i", 0.4739, 0.5723, 0.6994], ["F", "2i", 0.5023, 0.2285, 0.9227]], "relaxed_in": "r²SCAN", "starting_structure": "a calculated one from the Materials Project"}, "ground_state": {"method": "r²SCAN", "program": "dft", "energy_above_hull_meV_per_atom": 0, "magnetic_order": "none"}, "notes_on_the_results": {"notes": ["The conduction band comes within 0.02 eV of its bottom at the zone-boundary point k = (0, 0.5, −0.5) too.", "Electrons, whose edge lies at the zone-boundary point k = (0.5, 0, 0): 12.0 mₑ along [10−1], 130 at 19° from [111] and 530 at 20° from [1−10], with a harmonic mean of 32.4. Their band comes within 0.02 eV of that edge at the zone-boundary point k = (0, 0.5, −0.5), where the gap counts as direct. Their density-of-states mass, with all bands and valleys, is 16.3 mₑ. At the edge's own wavevector, the next band lies 0.16 eV higher. Among the states within 0.1 eV of the edge, that vertical distance falls to about 0.03 eV.", "Holes, whose edge lies at the zone-boundary point k = (0, 0.5, −0.5): 32.7 mₑ at 9° from c, 170 at 9° from the normal to the ac plane and 15000 normal to the bc plane, with a harmonic mean of 82. Their density-of-states mass, with all bands and valleys, is 18.0 mₑ. At the edge's own wavevector, the next band lies 0.08 eV lower. Among the states within 0.1 eV of the edge, that vertical distance falls to about 0.05 eV.", "The remaining notes are on the crystal's structure and ground state.", "The ground state's band edges weren't searched for again with spin–orbit coupling, so its gap with that may be too wide."], "on_the_method": {"known_error": "We have no test on bands as narrow as its electrons' and holes', whose masses depend strongly on the functional, and whose real carriers often hop as small polarons."}}, "run_times": {"this_property": ["r²SCAN single point with band energies, 5 runs (40 atoms, 24 k-points): from 21 s (bands at 1 k-point) to 92 s (bands at 320 k-points) on 16 vCPUs, summing to 4.7 min.", "BoltzTraP2, band interpolation and Boltzmann transport (40 atoms, 16 bands, 261 irreducible k-points): 3 s on 4 vCPUs (AMD EPYC).", "Together these used 75 vCPU-minutes."]}}